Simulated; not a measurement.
{"formula": "YPO4", "space_group": "I4_1/amd", "property": "the electronic and static permittivities, Born charges and optical vibrations at Γ", "method": {"name": "the dielectric response, starting from the crystal as relaxed in r²SCAN+D4", "program": "our DFT code", "run_in": "r²SCAN+D4", "as_run": ["Our DFT code calculated the response to a field by perturbation theory in r²SCAN, and the vibrations at Γ from displacements in r²SCAN+D4, for the relaxed crystal."], "by_quantity": ["birefringence: r²SCAN, of the electrons alone, at long wavelengths; in size", "electronic permittivity: r²SCAN", "refractive index: r²SCAN, of the electrons alone, at long wavelengths"], "in_general": "Perturbation theory gives the electronic permittivity and, except in most magnets, the Born charges. Where it can't take the ground state's functional, another stands in. Harmonic vibrations give the ions' part. Against measurements, r²SCAN's electronic permittivity was typically 5% off (HSE06's 2%), at worst 31% high or 66% low, and the top frequency 3%. Across 120 crystals, r²SCAN's static permittivity was typically 4% off below 20, and 21% above. Our DFT code gives the electrons' response and force constants. A repeat uses VASP. Our own scripts take slopes where runs give only forces or Berry phases, impose symmetry and sum rules, find the modes, and apply Gonze and Lee's formulas."}, "notes": ["Our DFT code calculated the response to a field by perturbation theory in r²SCAN, and the vibrations at Γ from displacements in r²SCAN+D4, for the relaxed crystal."], "values": {"electronic_permittivity": "3.12 (in r²SCAN)", "static_permittivity": 8.5, "refractive_index": "1.767 (in r²SCAN)", "birefringence": "0.099 (in r²SCAN)", "lowest_optical_vibration_at_Γ_in_cm⁻¹": 112, "highest_vibration_at_Γ_without_the_longitudinal_shift_in_cm⁻¹": 1063, "highest_vibration_at_Γ_with_the_longitudinal_shift_in_cm⁻¹": 1190}, "structure": {"origin_choice": 2, "cell": {"a": 6.882, "c": 6.017}, "sites": [["Y", "4a", 0, 0.75, 0.125], ["P", "4b", 0, 0.25, 0.375], ["O", "16h", 0, 0.075, 0.2156]], "relaxed_in": "r²SCAN+D4", "starting_structure": "a measured one from the Crystallography Open Database"}, "notes_on_the_results": {"notes": ["Electronic permittivity ε∞, with the ions held: 3.00 in the plane of a and b and 3.36 along c, with a mean of 3.12. Well below the gap and above the vibrations, the mean gives a refractive index of 1.767, and the birefringence is 0.099, with the higher index for a field along c.", "Born charges in e, as means over directions: Y +3.92, P +3.74 (principal values +3.40, +3.40 and +4.40), O −1.91 (principal values −2.90, −1.79 and −1.05).", "Static permittivity, with the ions free and the cell held: 8.11 in the plane of a and b and 9.24 along c, with a mean of 8.49. Of the 5.37 that the ions add to the mean, 2.48 comes from the vibration at 225 cm⁻¹ (kinetic energy 47% Y, 42% O and 11% P), 1.61 from that at 302 cm⁻¹ (49% Y and 45% O) and 0.52 from that at 993 cm⁻¹ (59% O and 41% P). The polar vibrations' mean frequency, weighted by what each adds and taken over inverse squares, is 276 cm⁻¹.", "Optical vibrations at Γ, without the longitudinal shift, run from 112 to 1063 cm⁻¹, and number 33. The lowest one's kinetic energy is 100% O, and the highest one's 55% O and 45% P. With the field that a long polar wave brings, the highest frequency in any direction is 1190 cm⁻¹."]}, "run_times": {"this_calculation": ["Our DFT code, r²SCAN+D4 finite-difference Γ-point phonons with their ground state (12 atoms, 4×4×4 k-mesh): 20 s on 16 vCPUs (Intel Xeon).", "Our DFT code, r²SCAN DFPT permittivity and Born charges with their ground state (12 atoms, 4×4×4 k-mesh, 4×4×4 k-mesh for the density and further k-points of its own for the field's response): 9 s on 4 vCPUs (AMD EPYC).", "Together these used 5.9 vCPU-minutes."]}}